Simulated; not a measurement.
{"formula": "In3Ga5", "space_group": "P4/mmm", "property": "plasma frequency and Fermi velocity", "method": {"name": "r²SCAN", "program": "The DFT code and BoltzTraP2 26.3.1", "known_error": "In our tests on 28 metals, its plasma frequencies missed the measured ones by 13% in the median and were mostly too high, most of all in the magnets Fe and FeSn, at 1.7 and 2.6 times the measured."}, "notes": ["BoltzTraP2 interpolated the bands from 5400 irreducible k-points. The sums over the Fermi surface are at 300 K, without spin–orbit coupling. The plasma frequency is Drude's, unscreened. All electrons are taken to have one mean free path λ, which isn't calculated. Correlations that make electrons heavier are left out."], "values": {"plasma_frequency_eV": 10.07, "rms_fermi_velocity_1e5_m_per_s": 14.8, "resistivity_times_mean_free_path_1e-16_ohm_m2": 7.55, "lowest_plasma_frequency_eV": 9.53, "highest_plasma_frequency_eV": 10.33, "resistivity_times_mean_free_path_along_best_axis_1e-16_ohm_m2": 7.14, "resistivity_times_mean_free_path_along_worst_axis_1e-16_ohm_m2": 8.53}, "structure": {"cell": {"a": 3.153, "c": 16.977}, "sites": [["In", "1a", 0, 0, 0], ["In", "2h", 0.5, 0.5, 0.1528], ["Ga", "1b", 0, 0, 0.5], ["Ga", "2g", 0, 0, 0.2847], ["Ga", "2h", 0.5, 0.5, 0.3928]], "relaxed_in": "r²SCAN", "starting_structure": "a calculated one from the Alexandria database"}, "ground_state": {"method": "r²SCAN", "program": "dft", "energy_above_hull_meV_per_atom": 107, "magnetic_order": "none"}, "notes_on_the_results": {"notes": ["The plasma frequency is 10.33 eV in the ab plane and 9.53 along c, with a root mean square of 10.07. On their own k-mesh, these sums have 0.37 states per eV and atom at the Fermi level.", "The resistivity times λ is 7.14 × 10⁻¹⁶ Ω m² in the ab plane and 8.53 along c, with a harmonic mean of 7.55.", "The remaining notes are on the crystal's structure and ground state.", "The crystal's relaxation began in space group Cmmm with 8 atoms in the primitive cell, and ended within 0.03 Å of the higher symmetry of space group P4/mmm."]}, "run_times": {"this_property": ["r²SCAN single point with band energies (8 atoms, 324 k-points, bands at 63 k-points): 8 s on 4 vCPUs (AMD EPYC).", "r²SCAN single point with band energies, 12 runs (8 atoms, 324 k-points): from 7 s (bands at 144 k-points) to 46 s (bands at 1,800 k-points) on 16 vCPUs, summing to 3.4 min.", "BoltzTraP2, band interpolation and Boltzmann transport, 5 runs (8 atoms, 10 bands): from 18 s (144 irreducible k-points) to 47 s (2,024 irreducible k-points) on 4 vCPUs (Intel Xeon), summing to 2.1 min.", "BoltzTraP2, band interpolation and Boltzmann transport (8 atoms, 10 bands, 5,400 irreducible k-points): 3.0 min on 32 vCPUs (AMD EPYC).", "Together these used 2.6 vCPU-hours."]}}